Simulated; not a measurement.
{"formula": "Mg3N2", "space_group": "P6_3/mmc", "property": "phonon spectrum", "method": {"name": "harmonic phonons by finite displacements in r²SCAN", "program": "The DFT code for the forces and phonopy 4.13 for the interpolation, with our own scripts for the force constants and sums", "known_error": "In our tests of r²SCAN on insulators without moments, the highest optical frequency at Γ, without any longitudinal shift, was typically 1.3% from the measured one (91 crystals) and the entropy at 298 K 1.2% (62), with nine in ten within about 6 and 4%, but one soft polar mode was 30% too low."}, "notes": ["The force constants are from frozen waves at 4 distinct wavevectors, on a superlattice that is at least 6 Å across.", "The LO–TO splitting is from Born charges and ε∞ found by perturbation theory with r²SCAN.", "The optical frequencies at Γ are without the shift of the longitudinal modes.", "The sums over the modes are given whether or not the crystal survives to each temperature, and leave out anharmonicity and thermal expansion.", "An instability between the calculated wavevectors could be missed, as could a weak one to a uniform strain.", "The Debye temperature is that of a Debye spectrum with the same mean frequency, and can lie far from the usual one, which rests on the sound waves.", "The dispersion's lines are in the reciprocal axes of the conventional cell, and run from Γ up to the wave that doubles the primitive cell. A point with * is interpolated, which is least sure for the lowest branches, and can make a real mode imaginary. At ζ = 0 the longitudinal modes have their shift for that direction. On a superlattice under 10 Å across, a low mode with * can be off by half or more, as one was in our test of HfVGe. Here the interpolation may well make the lowest modes too soft.", "The remaining notes are on the crystal's structure and ground state.", "The gap in r²SCAN is typically 20 to 30% too narrow, by our tests."], "caution": "Some of these results are doubtful; see the notes after them.", "values": {"has_imaginary_modes": false, "highest_frequency_cm-1": 731, "optical_frequencies_at_gamma_cm-1": [143, 143, 155, 155, 196, 202, 228, 228, 246, 290, 290, 304, 304, 399, 399, 399, 399, 421, 457, 491, 545, 580, 638, 638, 638, 638, 688], "highest_longitudinal_frequency_at_gamma_cm-1": 731, "frequencies_at_zone_boundary_cm-1": {"A": [79, 79, 79, 79, 121, 121, 203, 203, 203, 203, 277, 277, 298, 298, 298, 298, 399, 399, 399, 399, 449, 449, 534, 534, 638, 638, 638, 638, 684, 684], "M": [91, 137, 158, 197, 231, 238, 270, 300, 303, 311, 315, 323, 328, 335, 391, 396, 411, 411, 423, 441, 479, 504, 505, 539, 569, 576, 628, 636, 639, 639], "L": [123, 123, 172, 172, 242, 242, 263, 263, 308, 308, 326, 326, 348, 348, 387, 387, 411, 411, 422, 422, 497, 497, 523, 523, 572, 572, 633, 633, 639, 639]}, "dispersion_cm-1": {"(ζ, 0, 0)": {"ζ = 0": [0, 0, 0, 143, 143, 155, 155, 196, 202, 228, 230, 246, 290, 290, 304, 304, 399, 399, 399, 421, 457, 491, 495, 545, 580, 638, 638, 638, 688, 731], "ζ = 1/4*": [93, 117, 153, 171, 178, 197, 204, 241, 267, 292, 293, 299, 317, 343, 343, 353, 371, 405, 405, 442, 447, 464, 482, 522, 566, 636, 638, 639, 671, 697], "ζ = 1/2": [91, 137, 158, 197, 231, 238, 270, 300, 303, 311, 315, 323, 328, 335, 391, 396, 411, 411, 423, 441, 479, 504, 505, 539, 569, 576, 628, 636, 639, 639]}, "(ζ, ζ, 0)": {"ζ = 0": [0, 0, 0, 143, 143, 155, 155, 196, 202, 228, 230, 246, 290, 290, 304, 304, 399, 399, 399, 421, 457, 491, 495, 545, 580, 638, 638, 638, 688, 731], "ζ = 1/3": [36, 181, 222, 222, 238, 244, 244, 284, 320, 345, 345, 359, 359, 367, 388, 391, 391, 433, 473, 473, 477, 477, 498, 498, 563, 563, 592, 601, 663, 663], "ζ = 1/2": [91, 137, 158, 197, 231, 238, 270, 300, 303, 311, 315, 323, 328, 335, 391, 396, 411, 411, 423, 441, 479, 504, 505, 539, 569, 576, 628, 636, 639, 639]}, "(0, 0, ζ)": {"ζ = 0": [0, 0, 0, 143, 143, 155, 155, 202, 228, 228, 246, 287, 290, 290, 304, 304, 399, 399, 399, 399, 421, 491, 508, 545, 638, 638, 638, 638, 679, 688], "ζ = 1/4*": [40, 40, 62, 115, 115, 173, 179, 179, 221, 221, 262, 285, 293, 293, 302, 302, 399, 399, 399, 399, 429, 474, 521, 542, 638, 638, 638, 638, 681, 687], "ζ = 1/2": [79, 79, 79, 79, 121, 121, 203, 203, 203, 203, 277, 277, 298, 298, 298, 298, 399, 399, 399, 399, 449, 449, 534, 534, 638, 638, 638, 638, 684, 684]}}, "density_of_states": {"bin_width_cm-1": 40, "percent_of_modes": [0, 1, 4, 4, 5, 7, 7, 10, 9, 7, 11, 7, 7, 1, 5, 8, 5, 1, 0]}, "mean_frequency_cm-1": 383, "mean_frequency_by_element_cm-1": {"Mg": 324, "N": 471}, "debye_temperature_of_the_mean_frequency_K": 735, "widest_gap_cm-1": 13, "branch_groups": [{"branches": 24, "range_cm-1": [0, 545], "kinetic_energy_percent": {"Mg": 69, "N": 31}}, {"branches": 6, "range_cm-1": [558, 731], "kinetic_energy_percent": {"N": 75, "Mg": 25}}], "zero_point_energy_meV_per_atom": 71.3, "vibrational_free_energy_meV_per_atom": {"50 K": 71, "100 K": 70, "200 K": 64, "298 K": 51, "600 K": -24, "1000 K": -179}, "vibrational_entropy_J_per_K_mol_atoms": {"50 K": 0.5, "100 K": 2.7, "200 K": 9.5, "298 K": 16.0, "600 K": 30.8, "1000 K": 42.9}, "isochoric_heat_capacity_J_per_K_mol_atoms": {"50 K": 1.4, "100 K": 5.7, "200 K": 14.1, "298 K": 18.6, "600 K": 23.0, "1000 K": 24.2}, "isochoric_specific_heat_at_298_K_J_per_g_K": 0.921, "mean_on_site_force_constant_N_per_m": {"Mg": 180, "N": 202}, "rms_displacement_along_one_axis_at_298_K_Å": null, "rms_displacement_along_one_axis_at_0_K_Å": null, "rms_displacement_by_axis_at_298_K_Å": null}, "measured": ["Measured on Mg3N2 (Ia-3): heat capacity 25 cal/(mol K) (298.15 K).", "Measured on Mg3N2 (Ia-3): heat capacity 104.53 J/(mol K), or 20.906 J/(K·mol of atoms) (298 K).", "Measured on Mg3N2 (Ia-3): heat capacity 104.6 J/(mol K) (298 K).", "Measured on Mg3N2 (cubic, Ia-3): standard entropy 88 J/(mol K).", "Measured on Mg3N2 (Ia-3): standard entropy 87.9 J/(mol K) (298 K).", "Measured on Mg3N2 (Ia-3): standard entropy 87.86 J/(mol K) (298 K)."], "structure": {"cell": {"a": 3.458, "c": 12.08}, "sites": [["Mg", "2b", 0, 0, 0.25], ["Mg", "4f", "1/3", "2/3", 0.0793], ["N", "2a", 0, 0, 0], ["N", "2c", "1/3", "2/3", 0.25]], "relaxed_in": "r²SCAN", "starting_structure": "a guess, made by putting other elements into another crystal's structure, and relaxing or resizing it with learned potentials"}, "ground_state": {"method": "r²SCAN", "program": "dft", "energy_above_hull_meV_per_atom": 67, "magnetic_order": "none"}, "notes_on_the_results": {"notes": ["No mode is imaginary at the wavevectors that were calculated. Between them the interpolation dips to 18i cm⁻¹ in a few modes, which is probably its own error. Calculated directly at K, where it gave 18i, the lowest mode is 36 cm⁻¹.", "The zone's boundary is listed only where a wave doubles the cell. The softest mode there has 73% of its kinetic energy on Mg and 27% on N, and moves the atoms mostly perpendicular to c.", "The displacements are unsettled and may be far off, and the sums at 50 to 200 K are less sure than the rest, since they rest on the longest waves, which the interpolation makes too soft.", "The remaining notes are on the crystal's structure and ground state.", "The crystal lies 67 meV per atom above another structure of this formula, one from the Materials Project in space group Ia-3."]}, "run_times": {"this_property": ["r²SCAN single point, 2 runs (10 atoms): 8 s (243 k-points) and 11 s (400 k-points) on 4 vCPUs (AMD EPYC).", "r²SCAN single point, 26 runs: from 10 s (10 atoms, 400 k-points) to 25 s (30 atoms, 81 k-points) on 16 vCPUs (AMD EPYC), summing to 8.1 min.", "r²SCAN DFPT permittivity and Born charges with their ground state (10 atoms, 192 k-points, further k-points of its own for the field's response): 12 s on 16 vCPUs (AMD EPYC).", "phonopy, phonon spectrum and thermal properties from given force constants (10 atoms): 2 s on 4 vCPUs (AMD EPYC).", "phonopy, phonon density of states from given force constants (10 atoms): 1 s on 4 vCPUs (AMD EPYC).", "phonopy, phonon dispersion from given force constants (10 atoms): 2 s on 4 vCPUs (AMD EPYC).", "Together these used 2.2 vCPU-hours."]}}